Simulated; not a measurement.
{"material": "amorphous Al₆₀Si₂₆K₁₄ oxide", "family": "silicate glasses and oxynitrides", "design": {"base": "Al", "second": "Si", "second_percent": 26, "third": "K", "third_percent": 14, "fourth": null, "fourth_percent": 0, "nitrogen": 0}, "nominal_atomic_percent": {"Al": 24.1, "K": 5.62, "O": 59.84, "Si": 10.44}, "method": "One cell of this glass, which learned potentials quenched from the melt and DFT then relaxed. One cell's values scatter about the glass's. Springs kept the hot anions from pairing. So fast a quench leaves more disorder than a real glass has, and the composition may really crystallise or unmix. VASP then calculated the cells in r²SCAN+rVV10 at one k-point, without spin. A cell counts as relaxed if no force is over 0.15 eV/Å. A learned potential proposes how the ions follow a strain or a field, and directions in which it slides are pinned. That can leave one cell's modulus a fifth too high. The moduli are Voigt's averages, an upper bound. Neighbours are counted within 1.32 times the cation's usual distance to its three nearest anions, and their means are over the cations. The mean bond length averages each kind of bond's median. The formation energy is from the elements' crystals and molecules, whose runs had their own cutoff and k-meshes, with no correction. The electrons' responses are plain r²SCAN's. The spectrum is of independent electrons on a finer mesh, with the empty bands raised by HSE06's shift. Tauc's line is fitted where α is 30,000 to 200,000 per cm, and no gap is given where it ends well below the cells' lowest transitions. The index is at 633 nm, from ε∞ in a finite field, with that spectrum's dispersion.", "check_against_measurements": {"summary": "Against measurements on dense films and bulk glasses of oxides and oxynitrides, this method's mean error, and its root-mean-square error in a change, were: density 1% low and 5% (45 cases); Young's modulus 18% low and 21% (29 cases); index 1% high and 3% (34 cases); dielectric constant κ 3% low and 37% (76 cases); Tauc gap 13% low and 23% (31 cases, and 1 with no value). Over amorphous materials of all sorts, they were 1% high and 2% for 50 bond lengths, and 1% high and 13% for 53 coordination numbers. No formation energy or thermal conductivity was compared.", "properties": {"density": {"bar": "met", "least_change_taken_as_resolved": "12%"}, "Young's modulus": {"bar": "missed, with an error in a change of 21% (23% among films), against a bar of 11% and 64% for predicting no change", "least_change_taken_as_resolved": "26%"}, "refractive index": {"bar": "missed, with an error in a change of 4.1% among films, against a bar of 3.5% and 19% for predicting no change", "least_change_taken_as_resolved": "7%"}, "dielectric constant κ": {"bar": "missed, with an error in a change of 37% (45% among films), against a bar of 15% and 90% for predicting no change", "least_change_taken_as_resolved": "57%"}, "Tauc gap": {"bar": "missed, with an error in a change of 23%, against a bar of 9% and 39% for predicting no change", "least_change_taken_as_resolved": "26%"}, "mean bond length": {"bar": "missed, with an error in a change of 2.7% among films, against a bar of 2% and 22% for predicting no change", "least_change_taken_as_resolved": "4%"}, "mean coordination number": {"bar": "missed, with an error in a change of 13% (15% among films), against a bar of 10% and 69% for predicting no change", "least_change_taken_as_resolved": "17%"}}}, "atoms_in_the_cell": {"Al": 25, "K": 5, "O": 62, "Si": 11}, "density_g_per_cm3": 2.628, "youngs_modulus_gpa": 88.798, "mean_coordination": 4.805, "mean_bond_length_angstrom": 2.008, "formation_energy_ev_per_atom": -3.078, "bulk_modulus_gpa": 65.584, "shear_modulus_gpa": 34.841, "failures": [], "structure_from_the_learned_potential": {"cubic_cell_side_angstrom": 11.152, "positions_angstrom": {"Al": [[8.005, 7.373, 2.347], [10.233, 7.076, 9.621], [8.895, 9.799, 0.725], [8.677, 5.743, 7.118], [5.026, 1.217, 8.118], [6.89, 0.589, 2.107], [0.296, 4.929, 7.861], [6.534, 8.066, 6.938], [6.027, 9.503, 4.227], [2.311, 1.355, 6.806], [3.991, 3.969, 7.243], [6.031, 4.527, 8.869], [2.089, 8.579, 9.516], [6.999, 10.779, 7.116], [5.662, 1.45, 4.752], [11.032, 10.085, 9.378], [0.937, 2.231, 0.858], [2.7, 0.747, 9.556], [1.114, 4.15, 2.774], [0.946, 10.821, 4.691], [9.855, 1.136, 10.771], [6.784, 0.378, 10.425], [9.884, 0.747, 2.743], [8.474, 8.013, 4.911], [2.681, 2.486, 4.266]], "K": [[0.128, 8.216, 2.686], [8.407, 2.471, 6.921], [4.573, 2.748, 0.865], [8.59, 4.021, 0.449], [3.416, 10.745, 1.577]], "O": [[2.664, 7.456, 8.271], [10.477, 1.595, 1.31], [4.991, 7.456, 7.032], [3.484, 0.419, 7.64], [7.009, 6.312, 1.437], [2.325, 4.413, 4.124], [1.627, 2.478, 2.698], [4.451, 6.364, 0.858], [10.547, 5.845, 10.878], [4.275, 2.016, 3.886], [6.112, 4.828, 10.595], [4.365, 1.311, 9.78], [8.158, 1.432, 10.667], [10.203, 10.484, 10.948], [9.183, 1.879, 3.866], [3.195, 8.492, 10.876], [7.844, 7.108, 6.308], [1.005, 5.352, 6.325], [7.109, 2.316, 2.259], [5.866, 0.309, 0.768], [0.199, 10.836, 6.275], [2.833, 7.984, 2.256], [1.635, 1.848, 8.426], [10.987, 2.641, 10.383], [9.099, 8.266, 1.415], [9.744, 9.003, 5.408], [6.867, 2.734, 4.819], [3.021, 2.928, 6.294], [2.089, 1.272, 0.027], [1.882, 6.368, 0.448], [10.47, 0.763, 8.968], [8.416, 4.323, 3.272], [2.085, 9.561, 4.231], [10.131, 6.095, 8.102], [1.72, 10.324, 9.356], [8.648, 11.056, 6.677], [5.806, 0.817, 6.396], [6.152, 0.018, 3.665], [3.519, 5.511, 6.334], [4.394, 5.309, 8.498], [0.377, 8.254, 9.829], [9.336, 4.942, 5.687], [7.295, 8.435, 3.605], [8.496, 10.97, 2.002], [6.095, 7.51, 10.343], [8.614, 7.577, 9.817], [10.746, 3.307, 7.8], [10.114, 9.369, 8.059], [11.072, 10.842, 3.325], [1.861, 1.142, 5.106], [6.607, 9.453, 5.884], [7.445, 4.957, 8.025], [1.063, 4.114, 0.953], [2.365, 7.002, 4.598], [4.548, 8.654, 4.077], [6.528, 0.379, 8.678], [7.51, 9.801, 10.706], [5.33, 3.091, 7.972], [1.3, 4.932, 9.356], [6.947, 9.009, 8.318], [9.05, 6.74, 3.74], [10.945, 5.009, 3.436]], "Si": [[3.138, 7.314, 0.801], [3.833, 6.61, 7.644], [3.007, 8.326, 3.864], [5.952, 6.251, 0.23], [7.891, 2.808, 3.586], [9.499, 5.18, 4.116], [0.893, 5.277, 10.896], [2.192, 5.567, 5.306], [7.311, 8.453, 9.796], [0.096, 2.191, 8.838], [9.955, 10.088, 6.626]]}}, "structure_relaxed_by_dft": {"cubic_cell_side_angstrom": 11.112, "positions_angstrom": {"Al": [[7.999, 7.342, 2.311], [10.162, 7.074, 9.599], [8.78, 9.773, 0.684], [8.646, 5.71, 7.092], [5.104, 1.177, 8.048], [6.874, 0.59, 2.109], [0.301, 4.93, 7.843], [6.507, 8.017, 6.89], [6.035, 9.472, 4.186], [2.309, 1.368, 6.795], [3.986, 3.959, 7.212], [6.012, 4.482, 8.858], [2.064, 8.558, 9.48], [7.029, 10.701, 7.072], [5.652, 1.444, 4.727], [10.97, 10.064, 9.341], [0.929, 2.223, 0.81], [2.784, 0.71, 9.518], [1.122, 4.125, 2.752], [0.967, 10.782, 4.678], [9.717, 1.141, 10.709], [6.484, 0.447, 10.382], [9.86, 0.734, 2.723], [8.424, 8.007, 4.886], [2.683, 2.48, 4.253]], "K": [[0.124, 8.176, 2.68], [8.417, 2.433, 6.9], [4.563, 2.779, 1.006], [8.544, 4.018, 0.47], [3.326, 10.794, 1.714]], "O": [[2.625, 7.422, 8.24], [10.44, 1.562, 1.277], [4.943, 7.467, 6.976], [3.494, 0.477, 7.686], [6.986, 6.3, 1.399], [2.33, 4.388, 4.105], [1.637, 2.452, 2.674], [4.416, 6.333, 0.866], [10.478, 5.834, 10.844], [4.275, 2.011, 3.848], [6.063, 4.765, 10.58], [4.585, 1.056, 9.81], [7.997, 1.409, 10.68], [10.089, 10.457, 10.871], [9.176, 1.885, 3.842], [3.183, 8.468, 10.824], [7.817, 7.059, 6.272], [1.001, 5.341, 6.303], [7.077, 2.318, 2.263], [5.76, 0.264, 0.878], [0.246, 10.779, 6.268], [2.837, 7.994, 2.252], [1.651, 1.853, 8.418], [10.915, 2.634, 10.344], [9.071, 8.244, 1.363], [9.753, 8.937, 5.369], [6.851, 2.735, 4.824], [3.037, 2.916, 6.252], [2.17, 1.347, 11.094], [1.84, 6.365, 0.493], [10.405, 0.773, 8.91], [8.389, 4.322, 3.254], [2.115, 9.541, 4.243], [10.086, 6.083, 8.084], [1.712, 10.305, 9.325], [8.657, 11.018, 6.579], [5.777, 0.755, 6.345], [6.169, 0.032, 3.677], [3.508, 5.488, 6.309], [4.404, 5.294, 8.452], [0.358, 8.241, 9.807], [9.314, 4.909, 5.671], [7.279, 8.408, 3.541], [8.467, 10.925, 2.004], [6.021, 7.433, 10.231], [8.543, 7.578, 9.766], [10.723, 3.308, 7.767], [10.065, 9.332, 8.025], [11.066, 10.808, 3.306], [1.879, 1.134, 5.095], [6.678, 9.38, 5.816], [7.417, 4.909, 7.998], [1.047, 4.093, 0.943], [2.354, 6.979, 4.572], [4.563, 8.606, 4.089], [6.637, 0.416, 8.588], [7.346, 9.764, 10.691], [5.27, 3.043, 8.0], [1.303, 4.926, 9.337], [6.891, 8.995, 8.256], [9.025, 6.726, 3.721], [10.929, 4.996, 3.427]], "Si": [[3.115, 7.303, 0.804], [3.814, 6.6, 7.613], [3.021, 8.299, 3.861], [5.907, 6.214, 0.213], [7.873, 2.808, 3.583], [9.477, 5.174, 4.102], [0.87, 5.275, 10.87], [2.183, 5.548, 5.28], [7.224, 8.439, 9.749], [0.102, 2.186, 8.804], [9.949, 10.032, 6.58]]}}, "run_times": ["melt and quench on the learned potential PET-MAD-S 1.6 (with VASP's single points, to correct its pressure), 6 runs (99 to 103 atoms): 3,264 to 3,842 s each on 4 vCPUs (Intel Xeon).", "r²SCAN+rVV10 relaxation in VASP, 6 runs (99 to 103 atoms): 284 to 1,566 s each on 16 vCPUs (AMD EPYC, Intel Xeon).", "r²SCAN response to a field in VASP, 4 runs (99 to 103 atoms): 983 to 2,082 s each on 16 vCPUs (AMD EPYC, Intel Xeon).", "r²SCAN+rVV10 force constants in VASP, 4 runs (99 to 103 atoms): 461 to 581 s each on 16 vCPUs (AMD EPYC, Intel Xeon).", "r²SCAN+rVV10 elastic constants in VASP, 6 runs (99 to 103 atoms): 587 to 1,118 s each on 16 vCPUs (AMD EPYC, Intel Xeon).", "HSE06 levels in VASP, 4 runs (99 to 103 atoms): 104 to 189 s each on 16 vCPUs (AMD EPYC, Intel Xeon).", "r²SCAN optical spectrum in VASP, 4 runs (99 to 103 atoms): 318 to 580 s each on 16 vCPUs (AMD EPYC, Intel Xeon).", "r²SCAN response to a field in VASP (again, by damped steps, as the Born charges had missed their sum rule) (99 atoms): 1,761 s on 16 vCPUs (AMD EPYC)."]}